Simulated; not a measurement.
{"formula": "C3H3KO3", "space_group": "P2_1/c", "property": "band gap", "method": {"name": "HSE06, without phonons or spin–orbit coupling, but for the values that name the coupling", "program": "dft"}, "notes": ["HSE06's band edges were sought on its k-mesh, at points where the ground state's bands lie at or near their edges, and where its own levels pointed to a narrower gap. So a place that symmetry doesn't fix is usually taken from those bands, and is only rough.", "Coordinates of k are in the reciprocal axes of the conventional cell."], "values": {"band_gap_eV": 4.18, "gap_type": "indirect", "valence_top_at": "near k = (0.5, 0.41, 0)", "conduction_bottom_at": "zone-boundary point k = (0, 0.5, 0)", "least_direct_gap_eV": 4.3, "least_direct_gap_at": "near k = (0, 0.41, 0)", "band_gap_with_spin_orbit_eV": 4.18}, "structure": {"cell": {"a": 3.891, "b": 5.828, "c": 21.342, "beta": 95.84}, "sites": [["K", "4e", 0.1712, 0.1291, 0.1934], ["H", "4e", 0.2241, 0.709, 0.0012], ["H", "4e", 0.3224, 0.5789, 0.5617], ["H", "4e", 0.342, 0.2292, 0.9678], ["C", "4e", 0.3772, 0.5738, 0.093], ["C", "4e", 0.391, 0.7463, 0.5435], ["C", "4e", 0.4012, 0.114, 0.343], ["O", "4e", 0.2009, 0.0984, 0.5855], ["O", "4e", 0.3165, 0.1825, 0.8302], ["O", "4e", 0.3326, 0.5594, 0.8095]], "relaxed_in": "r²SCAN+rVV10", "starting_structure": "a measured one from the Crystallography Open Database"}, "ground_state": {"method": "r²SCAN+rVV10", "program": "dft", "energy_above_hull_meV_per_atom": 174, "band_gap_eV": 2.82, "magnetic_order": "none"}, "notes_on_the_results": {"notes": ["Spin–orbit coupling doesn't change the gap in r²SCAN on this structure, and so is taken not to change HSE06's.", "The remaining notes are on the crystal's structure and ground state.", "Its volume ends 6% smaller than in the measured structure from which it began. The calculation leaves out thermal and zero-point expansion."], "on_the_method": {"known_error": "In our tests on crystals other than halides to which it gave 4 to 6 eV, HSE06 missed 14 measured band gaps by 0.4 eV on average, nearly always too narrow, and 28 edges of absorption by as much, either way."}}, "run_times": {"this_property": ["HSE06 single point with band energies (40 atoms, 24 k-points, bands at 7 k-points): 26 s on 32 vCPUs (AMD EPYC).", "r²SCAN single point (40 atoms, 20 k-points): 14 s on 4 vCPUs (AMD EPYC).", "r²SCAN single point (40 atoms, 80 k-points): 12 s on 16 vCPUs (AMD EPYC).", "r²SCAN single point with band energies, 3 runs (40 atoms, 20 k-points): from 7 s (bands at 20 k-points) to 13 s (bands at 61 k-points) on 16 vCPUs (AMD EPYC), summing to 29 s.", "r²SCAN+SOC single point with band energies (40 atoms, 20 k-points, with a search for the band edges over many further k-points): 25 s on 16 vCPUs (AMD EPYC).", "Together these used 32 vCPU-minutes.", "Of these, the runs added for a study of the band edges with spin–orbit coupling (methods run: r²SCAN, r²SCAN+SOC) used 19 vCPU-minutes.", "A calculation may also rest on runs that weren't added for it."]}}